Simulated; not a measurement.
{"formula": "Zn2SiO4", "space_group": "Imma", "property": "electric field gradients and quadrupole couplings", "method": {"name": "r²SCAN", "program": "dft", "known_error": "In our tests on 74 crystals, 83 quadrupole couplings of various elements lay typically 10% from the measured ones, and within 25% four times in five, though small ones can be far off."}, "notes": ["The gradients are for atoms at rest. Vzz is the tensor's principal value of largest size. A coupling is the size of eQVzz/h, for the isotope's tabulated quadrupole moment Q (Stone, IAEA, INDC(NDS)-0833, 2021). A site's number counts its element's sites in the structure's order.", "The remaining notes are on the crystal's structure and ground state.", "A real form can lie above another if it is made at high pressure or temperature. DFT can also misrank two forms, as r²SCAN puts rutile above anatase, and hcp Co above bcc.", "The gap in r²SCAN is typically 20 to 30% too narrow, by our tests."], "caution": "Some of these results are doubtful; see the notes after them.", "values": {"sites": {"Zn1": {"Vzz_1e21_V_per_m2": 5.33, "asymmetry": 0.41, "Vzz_axis": "at 70° to its shortest bond (to O)", "isotope": "67Zn", "quadrupole_coupling_size_MHz": 15.7, "highest_NQR_line_MHz": 4.57}, "Zn2": {"Vzz_1e21_V_per_m2": 2.13, "asymmetry": 0.0, "Vzz_axis": "along b", "isotope": "67Zn", "quadrupole_coupling_size_MHz": 6.29, "highest_NQR_line_MHz": 1.89}, "Zn3": {"Vzz_1e21_V_per_m2": 2.83, "asymmetry": 0.66, "Vzz_axis": "along c (towards a neighbouring O)", "isotope": "67Zn", "quadrupole_coupling_size_MHz": 8.35, "highest_NQR_line_MHz": 2.34}, "Si": {"Vzz_1e21_V_per_m2": 2.82, "asymmetry": 0.12}, "O1": {"Vzz_1e21_V_per_m2": -8.83, "asymmetry": 0.76, "isotope": "17O", "quadrupole_coupling_size_MHz": 5.47, "highest_NQR_line_MHz": 1.5}, "O2": {"Vzz_1e21_V_per_m2": -3.89, "asymmetry": 0.86, "isotope": "17O", "quadrupole_coupling_size_MHz": 2.41, "highest_NQR_line_MHz": 0.651}, "O3": {"Vzz_1e21_V_per_m2": 7.63, "asymmetry": 0.13, "isotope": "17O", "quadrupole_coupling_size_MHz": 4.72, "highest_NQR_line_MHz": 1.41}, "O4": {"Vzz_1e21_V_per_m2": 6.48, "asymmetry": 0.31, "isotope": "17O", "quadrupole_coupling_size_MHz": 4.01, "highest_NQR_line_MHz": 1.18}}}, "structure": {"cell": {"a": 5.736, "b": 11.498, "c": 8.389}, "sites": [["Zn", "4a", 0, 0, 0], ["Zn", "4e", 0, 0.25, 0.0303], ["Zn", "8g", 0.25, 0.6258, 0.25], ["Si", "8h", 0, 0.1208, 0.3828], ["O", "4e", 0, 0.25, 0.285], ["O", "4e", 0, 0.25, 0.7852], ["O", "8h", 0, 0.012, 0.2571], ["O", "16j", 0.2367, 0.123, 0.4916]], "relaxed_in": "r²SCAN", "starting_structure": "a measured one from the Crystallography Open Database"}, "ground_state": {"method": "r²SCAN", "program": "dft", "energy_above_hull_meV_per_atom": 83, "magnetic_order": "none"}, "notes_on_the_results": {"notes": ["Where the asymmetry is near 1, Vzz's sign and axis say little.", "The remaining notes are on the crystal's structure and ground state.", "The crystal lies 83 meV per atom above another structure of this formula, a measured one (COD 9007627) in space group R-3."]}, "run_times": {"this_property": ["r²SCAN single point with electric field gradients (28 atoms, 160 k-points): 9 s on 16 vCPUs (AMD EPYC)."]}}